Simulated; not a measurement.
{"formula": "BaAg(SO4)2", "space_group": "P-1", "property": "orbital make-up of the electronic states", "method": {"name": "r²SCAN, with Löwdin's projections of the states", "program": "our DFT code", "known_error": "In our tests on 61 crystals, our DFT code and VASP agreed within 0.05 eV on a centre and 1 point on a share nine times in ten, but another choice of orbitals often changes a share by 10 to 60% of itself, and typically moves a centre by 0.1 eV, or by 0.3 for an early metal's d and 0.7 for a metal's p."}, "notes": ["Our DFT code projects the states on free atoms' orbitals, made orthogonal by Löwdin's method, and our own script averages over energy, so counts and shares are approximate.", "A shell's centre is the mean energy of the middle 80% of its filled states, over all its element's atoms, and its marks are the means around their 10% and 90% points. Its count includes its share of the bonds, so a formally empty shell has one too.", "What a shell has below the lowest energy that is counted, as in the 2s bands of N, O and F, is left out, so its count can be short.", "Energies are from the valence-band top, and states are counted down to −12 eV, or −17 for Ba 5p. A shell may have gaps between its marks, so its centre is a mean and needn't be a level. Weight in a distant band can pull a mark far out, and the centre too.", "The shares of the highest filled and the lowest empty state are means over any states that are degenerate with them. Those within 0.3 eV can differ, since a flatter band nearby can outweigh that state.", "The rest of the states lies in shells that aren't named, such as most elements' outer s, or in no orbital, as between the atoms. Most metals' empty p shells aren't projected on, so their neighbours' counts and shares take in part of that weight.", "The empty d shell of Ba is projected on for the shares, and not for the counts.", "The d shell of Ba is wide enough to take in part of the neighbours' states, so its weight in the filled states can be too high.", "These states are calculated without spin–orbit coupling, which would split Ba 5p.", "The remaining notes are on the crystal's structure and ground state.", "r²SCAN can choose the wrong magnetic order, or give one to a crystal that really has none."], "caution": "The crystal's structure or ground state is in some doubt; see the notes after the results.", "values": {"filled_shells": {"Ag 4d": {"electrons_per_atom": 9.4, "centre_eV": -2.36, "lower_mark_eV": -4.5, "upper_mark_eV": -0.7}, "Ba 5p": {"electrons_per_atom": 6.0, "centre_eV": -10.66, "lower_mark_eV": -10.7, "upper_mark_eV": -9.5}, "S 3p": {"electrons_per_atom": 1.2, "centre_eV": -6.37, "lower_mark_eV": -7.1, "upper_mark_eV": -4.0}, "O 2p": {"electrons_per_atom": 4.9, "centre_eV": -3.19, "lower_mark_eV": -7.1, "upper_mark_eV": -0.7}}, "shares_within_0.3_eV_of_the_valence_band_top_percent": {"O 2p": 66, "Ag 4d": 30, "the rest": 3}, "shares_within_0.3_eV_of_the_conduction_band_bottom_percent": {"Ag 4d": 50, "O 2p": 44, "S 3p": 1, "the rest": 5}, "shares_of_the_highest_filled_state_percent": {"O 2p": 69, "Ag 4d": 28, "the rest": 3}, "shares_of_the_lowest_empty_state_percent": {"Ag 4d": 51, "O 2p": 42, "S 3p": 1, "Ba 5d": 1, "the rest": 5}}, "structure": {"cell": {"a": 4.922, "b": 5.02, "c": 7.963, "alpha": 87.28, "beta": 72.91, "gamma": 61.12}, "sites": [["Ag", "1a", 0, 0, 0], ["Ba", "1g", 0, 0.5, 0.5], ["S", "2i", 0.4781, 0.7736, 0.2454], ["O", "2i", 0.1926, 0.2509, 0.815], ["O", "2i", 0.2431, 0.0442, 0.179], ["O", "2i", 0.3629, 0.8302, 0.4418], ["O", "2i", 0.4929, 0.4916, 0.1918]], "relaxed_in": "r²SCAN", "starting_structure": "a calculated one from the Alexandria database"}, "ground_state": {"method": "r²SCAN", "program": "our DFT code", "energy_above_hull_meV_per_atom": 25, "magnetic_order": "antiferromagnetic"}, "notes_on_the_results": {"notes": ["The highest energy at which Ba 5p holds most of the states is −10.57 eV, and the next band begins 0.95 eV above that.", "The remaining notes are on the crystal's structure and ground state.", "The crystal's relaxation began in space group R-3 with 12 atoms in the primitive cell, and didn't keep that symmetry.", "Without a U, the gap in r²SCAN of a compound with moments on an open d shell can be several times too narrow."]}, "run_times": {"this_property": ["Our DFT code, r²SCAN single point with density of states, 2 runs (24 atoms, 96 k-points, 616-point k-mesh for the density of states, spin-polarised): 92 to 98 s each on 16 vCPUs (AMD EPYC).", "Of these, the runs added for the analysis of the shells (methods run: r²SCAN) used 26 vCPU-minutes.", "Of these, the runs added for the analysis of the band edges (methods run: r²SCAN) used 25 vCPU-minutes.", "A calculation may also rest on runs that weren't added for it."]}}